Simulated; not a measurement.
{"formula": "CuMoO4", "space_group": "P-1", "property": "band gap", "method": {"name": "HSE06, without phonons or spin–orbit coupling", "program": "dft", "known_error": "In our tests on nine magnetic oxides of copper, HSE06's gap was always wider than the measured one, by 1.4 eV on average."}, "notes": ["The least direct gap is taken within one spin.", "Excitations within a partly filled d shell can absorb light far below this gap.", "Coordinates of k are in the reciprocal axes of the conventional cell.", "The remaining notes are on the crystal's structure and ground state.", "r²SCAN can choose the wrong magnetic order, or give one to a crystal that really has none."], "caution": "The crystal's structure or ground state is in some doubt; see the notes after the results.", "values": {"band_gap_eV": 3.78, "gap_type": "indirect", "valence_top_at": "zone-boundary point k = (0, 0.5, −0.5)", "conduction_bottom_at": "zone-boundary point k = (0, 0, 0.5)", "least_direct_gap_eV": 3.82, "least_direct_gap_at": "zone-boundary point k = (0, 0.5, −0.5)", "sizes_of_the_largest_moments_within_atomic_spheres_μB": {"Cu": 0.78}}, "structure": {"cell": {"a": 6.758, "b": 8.354, "c": 9.966, "alpha": 97.27, "beta": 106.67, "gamma": 100.89}, "sites": [["Cu", "2i", 0.0387, 0.117, 0.2624], ["Cu", "2i", 0.2481, 0.699, 0.9073], ["Cu", "2i", 0.453, 0.2942, 0.5102], ["Mo", "2i", 0.007, 0.727, 0.3949], ["Mo", "2i", 0.3017, 0.4191, 0.1542], ["Mo", "2i", 0.4921, 0.9629, 0.7506], ["O", "2i", -0.0009, 0.091, 0.6789], ["O", "2i", 0.0494, 0.2772, 0.1343], ["O", "2i", 0.0845, 0.444, 0.7418], ["O", "2i", 0.1563, 0.2892, 0.4911], ["O", "2i", 0.2459, 0.8559, 0.7779], ["O", "2i", 0.2452, 0.5667, 0.0503], ["O", "2i", 0.2745, 0.7359, 0.4997], ["O", "2i", 0.3425, 0.162, 0.3162], ["O", "2i", 0.3426, 0.9265, 0.0869], ["O", "2i", 0.4346, 0.1052, 0.6448], ["O", "2i", 0.4325, 0.5203, 0.3327], ["O", "2i", 0.4669, 0.3095, 0.0911]], "relaxed_in": "r²SCAN", "starting_structure": "a calculated one from the Materials Project"}, "ground_state": {"method": "r²SCAN", "program": "dft", "energy_above_hull_meV_per_atom": 10, "band_gap_eV": 1.21, "magnetic_order": "ferrimagnetic", "kind_of_order_is_decided_in_this_method": false}, "notes_on_the_results": {"notes": ["Both edges belong to the minority spin.", "The remaining notes are on the crystal's structure and ground state.", "The crystal lies 10 meV per atom above another structure of this formula, a measured one (COD 1535336) in space group P-1 too but with its atoms arranged differently.", "The magnetic order is undecided, since the lowest states are too close to rank with confidence."]}, "run_times": {"this_property": ["HSE06 single point with band energies (36 atoms, 18 k-points, bands at 3 k-points, spin-polarised): 89 s on 32 vCPUs (AMD EPYC)."]}}